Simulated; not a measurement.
{"conductor": "NbAs (TaAs type)", "space_group": "I4_1md (109)", "shape": "a free-standing wire along [100]", "atoms_in_the_bare_cut's_repeat": "NbAs2", "nominal_diameter_nm_at_r²SCAN's_lattice": 0.44, "series": ["The wires of NbAs (TaAs type) along [100]"], "about": "The ballistic conductance counts the channels that are open along the current, with the atoms at rest. It's the most that this perfect periodic structure could pass, with ideal contacts, and isn't a resistivity: a real line conducts far less once it's longer than a mean free path, and roughness can scatter its surface's states most.", "method": "Plane-wave PAW DFT in VASP, in r²SCAN, PBEsol and RPBE, at 450 eV, with the datasets As and Nb_pv, about 11 Å of vacuum and no dipole correction. The structure is r²SCAN's, and in PBEsol and RPBE it's scaled evenly to that method's own bulk volume, without being relaxed again. The self-consistent run, which gives the work function, has a Gaussian smearing of 0.06 eV, and k-points that span 60 Å or more. In its fixed potential we took the bands and their slopes at 101 k-points in r²SCAN, on a mesh that is 7 times as fine near the Fermi level. Our own script then continued each level linearly across its cell of that mesh, found the chemical potential at 300 K, and averaged the number of open channels over the electrons' energies. The bulk's values are calculated likewise, along the same direction, with our tests' finer mesh and shorter step, which may still leave them a few per cent too high. The nominal diameter and cross-section are those of a cylinder that holds the conductor's atoms at the bulk's mean volume for an atom. The excess energy is at 0 K, over as much of the bulk crystal as its atoms make, with the rest as grey As. That is a lower bound, as the conductor may form a richer compound before it can stand beside that element. That element is as each method relaxes it, and with no dispersion its layers can drift far apart, in RPBE above all. 1 fΩ m² is 10⁻¹⁵ Ω m², and one quantum is 77.5 µS.", "structure_found_by": "Of the round cuts of about this diameter through the crystal, we took the one that breaks the fewest bonds for its girth and keeps near the formula, by a count of bonds and not by DFT. It keeps r²SCAN's bulk lattice along its axis, in the shortest repeat. PBEsol relaxed all its atoms, both as cut and from a shaken start with no symmetry. The shaken one ended no lower, to within 4 meV, so r²SCAN then relaxed the other. Longer repeats and other packings weren't searched, so it needn't be the lowest form, and a real wire might reconstruct or break up. r²SCAN's relaxation has 0.1 eV of smearing, and k-points that span 40 Å or more. With those it also tried a start with parallel moments. The cell is 0.148 eV lower with moments, so it was relaxed again with them, and the other methods start from those. Each method's final run also started from larger moments, whose state is taken, with no further relaxation, if it's over 3 meV lower. r²SCAN was also searched again with its final run's settings, from parallel and mixed moments, and the lowest settled state is taken if it's over 3 meV lower, in that method alone and with no further relaxation. Another magnetic order may be lower still.", "tests": "Our sums gave free electrons' exact conductance within 1% in one, two and three dimensions, but they can miscount at a node or a small gap, usually upwards, unless the mesh there is very fine. Several metals' bulk conductances are within about 1% of those that a second code, our DFT code, gave by another method, and CoSi's and CuAl2's within 3%. A finer mesh moved most tested bulks' by at most about 1%. In six wires, of Cu, Ru, Mo, NiAl, CoSi and NbAs, a cutoff of 600 eV, 5 Å more vacuum or denser k-points in the self-consistent run moved r²SCAN's conductance by at most 1.3%, its excess energy by 0.2% and its work function by 0.09 eV (2%). Two other settings matter more. ", "lab_check": "The conductance hasn't been checked against measurements. The work functions missed our check, on 24 clean faces of ten elements, in films of 1.5 nm or more, against Derry, Kern and Worth's recommended values (as arXiv:1902.07811 quotes them). On average r²SCAN's were 0.28 eV (5.9%) off, PBEsol's 0.20 eV (4.2%) and RPBE's 0.41 eV (8.7%), mostly too low, where our mark was 5%. Their changes between faces were 38 to 43% off, against a mark of 35%, though about 89% had the right sign.", "doubts": ["Some of these results are doubtful; see the notes after them."], "results": {"r²SCAN": {"ballistic_conductance_along": {"[100]": {"in_quanta_of_2e2_over_h": 1.4, "per_area_of_the_cross_section_per_fOhm_m2": 0.706, "the_bulk's_per_fOhm_m2": 0.0468, "over_the_bulk's": 15.1, "quanta_with_the_chemical_potential_shifted_by_eV": {"-0.2": 2.01, "-0.1": 1.81, "+0.1": 1.02, "+0.2": 1.0}, "percent_in_the_up_spin": 100, "conductivity_over_the_bulk's_if_all_states_had_one_lifetime": 12.9}}, "density_of_states_at_the_chemical_potential_per_eV_and_atom_of_the_conductor": 0.632, "the_bulk's_density_of_states": 0.0445, "work_function_eV": 4.35, "excess_energy_eV_per_atom": 1.39, "excess_energy_per_nominal_surface_J_m2": 1.39, "moments_in_the_atoms'_spheres_muB": {"least": -0.09, "most": 0.94, "sum": 0.76}}, "PBEsol": {"lengths_scaled_by": 0.9915, "ballistic_conductance_along": {"[100]": {"in_quanta_of_2e2_over_h": 1.24, "per_area_of_the_cross_section_per_fOhm_m2": 0.639, "the_bulk's_per_fOhm_m2": 0.0501, "over_the_bulk's": 12.8, "quanta_with_the_chemical_potential_shifted_by_eV": {"-0.2": 2.64, "-0.1": 2.19, "+0.1": 0.56, "+0.2": 0.776}, "percent_in_the_up_spin": 97, "conductivity_over_the_bulk's_if_all_states_had_one_lifetime": 10.2}}, "density_of_states_at_the_chemical_potential_per_eV_and_atom_of_the_conductor": 0.71, "the_bulk's_density_of_states": 0.0483, "work_function_eV": 4.31, "excess_energy_eV_per_atom": 1.544, "excess_energy_per_nominal_surface_J_m2": 1.57, "moments_in_the_atoms'_spheres_muB": {"least": -0.06, "most": 0.83, "sum": 0.71}}, "RPBE": {"lengths_scaled_by": 1.0074, "ballistic_conductance_along": {"[100]": {"in_quanta_of_2e2_over_h": 1.14, "per_area_of_the_cross_section_per_fOhm_m2": 0.568, "the_bulk's_per_fOhm_m2": 0.0495, "over_the_bulk's": 11.5, "quanta_with_the_chemical_potential_shifted_by_eV": {"-0.2": 2.41, "-0.1": 1.89, "+0.1": 0.573, "+0.2": 0.907}, "percent_in_the_up_spin": 99, "conductivity_over_the_bulk's_if_all_states_had_one_lifetime": 9.29}}, "density_of_states_at_the_chemical_potential_per_eV_and_atom_of_the_conductor": 0.68, "the_bulk's_density_of_states": 0.0529, "work_function_eV": 4.19, "excess_energy_eV_per_atom": 1.16, "excess_energy_per_nominal_surface_J_m2": 1.14, "moments_in_the_atoms'_spheres_muB": {"least": -0.08, "most": 0.89, "sum": 0.73}}, "PBEsol+SOC": {"no_result": "It's magnetic in PBEsol, and we added spin–orbit coupling only where there are no moments."}}, "agreement_on_the_conductance_per_area": {"[100]": {"range_across_methods_as_percent_of_their_mean": 22, "it_is": "above the bulk's in every method"}}, "inside_the_wire": {"about": "In r²SCAN. The shares of the conductance along [100] weigh each state by its projections on the atoms' spheres, which favour d orbitals.", "a_bond_joins_atoms_of_the_ideal_cut_within_A": 3.16, "percent_of_the_bulk's_bonds_lost": 56, "mean_change_in_a_bond's_length_percent": -2.8, "widest_distance_across_between_nuclei_A": 2.5, "percent_of_atoms_that_lost_a_bond": 100, "percent_of_the_conductance_on_those": 100}, "structure_in_r²SCAN": {"repeat_A": [[3.4692, 0.0, 0.0]], "currents'_directions": {"[100]": [1.0, 0.0, 0.0]}, "atoms_A": [["Nb", 0.0, 2.812, 6.757], ["As", 1.735, 3.401, 4.968], ["As", 1.735, 4.662, 7.111]], "their_moments_muB": [0.96, -0.1, -0.1]}, "notes_on_the_results": {"doubts": ["It has moments in r²SCAN, unlike the bulk in these runs. r²SCAN tends to overestimate a metal's moments, so they may be too large or spurious.", "In PBEsol and RPBE the conductance changes by over half within 0.1 eV of the chemical potential, so a small error in the levels would move it much."]}, "run_times": ["r²SCAN relaxation of a bulk crystal, in VASP, 3 runs (2 to 4 atoms): 49 to 277 s each on 16 vCPUs (AMD EPYC, Intel Xeon).", "r²SCAN bands of a bulk crystal, in VASP (4 atoms): 8,225 s on 32 vCPUs (AMD EPYC).", "PBEsol relaxation of a bulk crystal, in VASP, 4 runs (2 to 4 atoms): 15 to 97 s each on 16 vCPUs (AMD EPYC, Intel Xeon).", "PBEsol bands of a bulk crystal, in VASP (4 atoms): 2,937 s on 32 vCPUs (AMD EPYC).", "RPBE relaxation of a bulk crystal, in VASP, 3 runs (2 to 4 atoms): 27 to 143 s each on 16 vCPUs (AMD EPYC, Intel Xeon).", "RPBE bands of a bulk crystal, in VASP (4 atoms): 5,113 s on 32 vCPUs (AMD EPYC).", "PBEsol bands with spin–orbit coupling of a bulk crystal, in VASP (4 atoms): 16,429 s on 32 vCPUs (AMD EPYC).", "PBEsol relaxation of a wire, in VASP, 2 runs (3 atoms): 52 to 75 s each on 16 vCPUs (AMD EPYC).", "r²SCAN relaxation of a wire, in VASP, 2 runs (3 atoms): 43 to 252 s each on 16 vCPUs (AMD EPYC).", "r²SCAN single point of a wire, in VASP, 3 runs (3 atoms): 66 to 166 s each on 16 vCPUs (AMD EPYC).", "r²SCAN bands of a wire, in VASP (3 atoms): 370 s on 16 vCPUs (AMD EPYC).", "r²SCAN single point of a bulk crystal, in VASP, 2 runs (2 to 4 atoms): 152 to 169 s each on 16 vCPUs (AMD EPYC).", "r²SCAN relaxation of a bulk crystal, in VASP, which ended unfinished, 2 runs (2 atoms): 318 to 346 s each on 16 vCPUs (AMD EPYC).", "PBEsol bands of a wire, in VASP (3 atoms): 163 s on 16 vCPUs (AMD EPYC).", "PBEsol single point of a wire, in VASP (3 atoms): 32 s on 16 vCPUs (AMD EPYC).", "PBEsol single point of a bulk crystal, in VASP, 2 runs (2 to 4 atoms): 23 to 66 s each on 16 vCPUs (AMD EPYC, Intel Xeon).", "RPBE bands of a wire, in VASP (3 atoms): 352 s on 16 vCPUs (AMD EPYC).", "RPBE single point of a wire, in VASP (3 atoms): 40 s on 16 vCPUs (AMD EPYC).", "RPBE single point of a bulk crystal, in VASP, 2 runs (2 to 4 atoms): 75 to 87 s each on 16 vCPUs (AMD EPYC).", "RPBE relaxation of a bulk crystal, in VASP, which ended unfinished, 4 runs (2 atoms): 115 to 278 s each on 16 vCPUs (AMD EPYC, Intel Xeon)."]}